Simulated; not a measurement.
{"material": "Fm-3m Ir(111) on P6₃/mmc Ti₂AlC(0001)", "family": "joints between two conductors", "design": {"substrate": "Ti2AlC", "film": "Ir", "fit": 1}, "method": "One abrupt interface between two stoichiometric slabs in vacuum, at 0 K, with the film strained to the substrate. Indices are on the axes of each space group's standard setting. Each crystal was relaxed beforehand in r²SCAN+rVV10 in VASP. The learned potential PET-MAD ranked its faces and endings, and with D3 chose the arrangement, and but for magnetic metals and some other magnets set the film's thinning and inner displacements and each slab's far face, which DFT holds as they are. r²SCAN+rVV10 in our DFT code (PAW, 480 eV, dipole correction) relaxed up to 6 Å on each side of the interface, and the same atoms of each slab alone, for up to three pairs of endings. The values are those of the pair with the highest work of separation less the cost of its two cuts, which is the potential's less what the bare slabs gain in DFT.", "check_against_measurements": {"summary": "The works were compared with published values for 30 pairs. The 6 pairs of solid elements, whose values rest on estimated surface energies, were 0.27 J/m² off (root mean square), but the 24 of a metal on a carbide, nitride or boride, mostly measured as liquid drops and then raised by 28% (the median by which the solid metals' calculated surface energies exceed their liquids' measured surface tensions), were 1.3 J/m² too high on average, and their differences hardly beat predicting none (1.15 against 1.26 J/m²). The work functions of 41 faces, nearly all of elements, were 0.31 eV off, and 0.11 eV too low on average. Works between other compounds, and the distance, are unchecked. About a fifth of the library was added after this comparison: most of its magnets, ordered alloys and semimetals, every crystal of over 24 atoms, and those with Pr, Nd or a noble gas.", "properties": {"work of separation": {"bar": "missed, with an error in a change of 1.18 J/m², against a bar of 0.45 and 1.44 for predicting no change", "least_change_taken_as_resolved": "1.45 J/m²"}, "contact potential": {"bar": "missed, with an error in a change of 0.41 eV, against a bar of 0.30 and 0.82 for predicting no change", "least_change_taken_as_resolved": "0.45 eV"}}}, "warnings": ["Nothing tests how far the two crystals would react in time, or whether this interface could be grown. Other faces, endings or oxygen contents can give very different values."], "substrate": {"formula": "Ti2AlC", "space_group": "P6_3/mmc", "lattice_lengths_A": [3.052, 3.052, 13.682], "face": "(0001)", "cells_in_the_ending": 1, "outer_planes_before_relaxing": "Ti, C at 1.1 Å, Ti at 2.3 Å", "on_the_relaxed_bare_face": "each element's outermost atom lies at a depth of 0.0 Å for Ti, 1.1 Å for C and 4.6 Å for Al", "bare_work_function_eV": 4.82}, "film": {"formula": "Ir", "space_group": "Fm-3m", "lattice_lengths_A": [3.833, 3.833, 3.833], "face": "(111)", "cells_in_the_ending": 1, "outer_planes_before_relaxing": "Ir, Ir at 2.2 Å", "note": "The lattice lengths are the unstrained crystal's, and the bare levels the strained film's.", "bare_work_function_eV": 5.65}, "fit": "4 cells of Ir(111) on 3 of Ti₂AlC(0001), with [1-10] along [1-100], in 24.2 Å² and 48 atoms; the film is strained by −2.5% and −2.5% in the plane and +1.4% along its normal", "values": {"work_of_separation_J_per_m2": 6.31, "shortest_distance_across_A": 2.48, "contact_potential_eV": 0.83}, "standard_errors": {}, "definitions": {"work_of_separation_J_per_m2": "The energy to part the interface into two relaxed slabs, with the film still strained.", "shortest_distance_across_A": "The shortest distance between an atom of the substrate and one of the film.", "contact_potential_eV": "The film's work function less the substrate's, on the bare faces that join."}, "search": ["the learned potential PET-MAD, with D3's dispersion, relaxed 32 placings of 2 pairs of endings, and has a work of separation of 6.53 J/m² for this one", "Ti₂AlC ends, before relaxing and in one cell of its face, in Ti, C at 1.1 Å, Ti at 2.3 Å"], "other_endings": [], "bonding": "shortest distance across 2.48 Å (Ir–Ti, the film's atom first); contacts within 1.17 times their covalent radii and 0.7 Å of both atoms' shortest: Ir–Ti 33.1 per nm² at 2.48–2.99 Å", "structure": {"cell_A": [[0.0, 5.286, 0.0], [-4.578, -2.643, 0.0], [0.0, 0.0, 38.4]], "symbols": "Al Ti C Ti Al Ti C Ti Al Ti C Ti Al Ti C Ti Al Ti C Ti Al Ti C Ti Ir Ir Ir Ir Ir Ir Ir Ir Ir Ir Ir Ir Ir Ir Ir Ir Ir Ir Ir Ir Ir Ir Ir Ir", "substrate_atoms": 24, "positions_from_the_learned_potential_A": [[-3.05, 1.76, 6.8], [-1.52, 0.88, 9.03], [-3.05, -0.0, 10.2], [-3.05, 1.76, 11.34], [-1.53, 0.88, 13.59], [-3.04, 1.76, 15.85], [-3.06, 0.01, 17.0], [-1.5, 0.82, 18.16], [-4.57, -0.88, 6.8], [-3.05, 3.52, 9.03], [-4.58, 2.64, 10.2], [-4.58, -0.88, 11.34], [-3.05, -1.76, 13.59], [-4.58, -0.88, 15.85], [-4.57, 2.64, 16.94], [-3.04, -1.76, 18.16], [-1.52, 4.4, 6.8], [-4.58, 0.88, 9.03], [-1.52, 2.64, 10.2], [-1.52, 4.4, 11.34], [0.0, 3.52, 13.59], [-1.54, 4.4, 15.83], [-1.52, 2.62, 17.0], [-0.04, 3.57, 18.15], [-0.34, 1.58, 31.6], [-1.11, 2.9, 29.4], [-1.87, 1.58, 27.17], [-0.34, 1.58, 24.92], [-1.1, 2.91, 22.7], [-1.91, 1.63, 20.48], [-0.34, 4.22, 31.6], [-1.11, 0.26, 29.4], [-1.87, -1.06, 27.17], [-0.35, 4.22, 24.92], [-1.12, 0.27, 22.69], [-1.84, -1.05, 20.29], [-2.63, 0.26, 31.6], [-3.39, 1.58, 29.4], [-4.16, 0.26, 27.17], [-2.63, 0.25, 24.92], [-3.41, 1.57, 22.7], [-4.14, 0.22, 20.5], [-2.63, 2.9, 31.6], [-3.39, -1.07, 29.4], [-4.16, -2.38, 27.17], [-2.63, 2.9, 24.93], [-3.38, -1.09, 22.69], [-4.19, -2.4, 20.38]], "relaxed_positions_A": [[-3.05, 1.76, 6.8], [-1.52, 0.88, 9.03], [-3.05, -0.0, 10.2], [-3.05, 1.76, 11.34], [-1.53, 0.88, 13.59], [-3.04, 1.76, 15.86], [-3.06, 0.01, 17.0], [-1.5, 0.82, 18.18], [-4.57, -0.88, 6.8], [-3.05, 3.52, 9.03], [-4.58, 2.64, 10.2], [-4.58, -0.88, 11.34], [-3.05, -1.76, 13.59], [-4.57, -0.87, 15.86], [-4.56, 2.65, 16.96], [-3.03, -1.75, 18.18], [-1.52, 4.4, 6.8], [-4.58, 0.88, 9.03], [-1.52, 2.64, 10.2], [-1.52, 4.4, 11.34], [0.0, 3.52, 13.59], [-1.53, 4.4, 15.84], [-1.52, 2.63, 17.01], [-0.04, 3.58, 18.18], [-0.35, 1.58, 31.63], [-1.11, 2.9, 29.43], [-1.88, 1.58, 27.2], [-0.35, 1.58, 24.96], [-1.11, 2.91, 22.72], [-1.91, 1.62, 20.5], [-0.35, 4.22, 31.63], [-1.11, 0.25, 29.43], [-1.88, -1.07, 27.2], [-0.35, 4.22, 24.97], [-1.12, 0.27, 22.73], [-1.85, -1.05, 20.34], [-2.64, 0.25, 31.63], [-3.4, 1.58, 29.43], [-4.17, 0.26, 27.2], [-2.64, 0.26, 24.95], [-3.42, 1.57, 22.72], [-4.16, 0.22, 20.51], [-2.64, 2.9, 31.63], [-3.4, -1.07, 29.43], [-4.17, -2.39, 27.2], [-2.64, 2.9, 24.97], [-3.39, -1.09, 22.74], [-4.19, -2.41, 20.42]], "largest_force_eV_per_A": 0.025}, "run_times": ["structure search with the learned potential PET-MAD and D3 (48 atoms): 80 s on 16 vCPUs (AMD EPYC).", "r²SCAN+rVV10 relaxation of a slab in our DFT code, 3 runs (24 to 48 atoms): 25 to 82 s each on 16 vCPUs (AMD EPYC, Intel Xeon).", "r²SCAN+rVV10 single point of a slab in our DFT code, 3 runs (24 to 48 atoms): 18 to 94 s each on 16 vCPUs (AMD EPYC, Intel Xeon)."]}